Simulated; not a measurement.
{"formula": "GaSiTe", "space_group": "R-3m", "property": "Seebeck coefficient against doping and temperature", "of": {"carriers": "electrons"}, "method": {"name": "Boltzmann equation at a constant relaxation time, on HSE06's bands with spin–orbit coupling, as our own script fitted them to its levels and r²SCAN's", "program": "The DFT code and BoltzTraP2 26.3.1", "known_error": "In our tests on 16 doped crystals with gaps under 1 eV in r²SCAN, it missed 66 measured coefficients by 20 μV/K in the median, and nine in ten by under 70. Our checks add no k-points between the lines that a note describes, so a value can occasionally be off by several times what they show, above all where many bands cross near an edge, as in a supercell."}, "notes": ["Each mass is that of one parabolic band with as many electrons and the same conductivity or Seebeck coefficient.", "The values without an axis are for grains of all orientations side by side.", "While one sign of carrier conducts, the coefficient depends on how the relaxation time changes with energy, and not on its length. The second set of values has scattering in proportion to the density of states, which in doped crystals missed measurements by more, nearly always falling short, and sometimes had the wrong sign.", "Doping only moves the Fermi level in the static crystal's bands, which is crude at 10²¹ per cm³. Phonon drag and polarons are left out, and whether the crystal can be so doped or so heated isn't calculated.", "The remaining notes are on the crystal's structure and ground state.", "Without spin–orbit coupling, a narrow gap in r²SCAN+rVV10 of a compound of Sb, Te, Hg or Tl can be too wide as well as too narrow."], "caution": "Some of these results are doubtful; see the notes after them.", "values": {"net_doping_per_cm3": [1e+18, 1e+19, 1e+20, 1e+21], "seebeck_coefficient_microvolt_per_K": {"300 K": [-479, -284, -114, -47], "600 K": [-579, -382, -198, -85], "900 K": [-643, -453, -264, -121]}, "seebeck_coefficient_with_scattering_by_density_of_states_microvolt_per_K": {"300 K": [-428, -235, -71, -18], "600 K": [-512, -315, -128, -26], "900 K": [-537, -370, -179, -47]}, "seebeck_coefficient_by_axis_microvolt_per_K": {"a": {"300 K": [-482, -288, -120, -53], "600 K": [-591, -394, -211, -92], "900 K": [-662, -468, -278, -128]}, "c": {"300 K": [-471, -276, -101, -5], "600 K": [-548, -351, -160, -36], "900 K": [-577, -402, -209, -71]}}, "conductivity_over_relaxation_time_1e18_per_ohm_m_s": {"300 K": [0.11, 1.1, 10, 63], "600 K": [0.093, 0.93, 8.7, 62], "900 K": [0.08, 0.79, 7.6, 59]}, "conductivity_over_relaxation_time_by_axis_1e18_per_ohm_m_s": {"a": {"300 K": [0.11, 1.1, 11, 84], "600 K": [0.1, 1.0, 9.9, 81], "900 K": [0.094, 0.93, 9.1, 78]}, "c": {"300 K": [0.098, 0.97, 8.6, 22], "600 K": [0.075, 0.74, 6.5, 22], "900 K": [0.054, 0.52, 4.7, 22]}}, "undoped_seebeck_coefficient_microvolt_per_K": {"600 K": -60, "900 K": -47}, "undoped_seebeck_coefficient_with_scattering_by_density_of_states_microvolt_per_K": {"600 K": 588, "900 K": 422}, "undoped_seebeck_coefficient_by_axis_microvolt_per_K": {"a": {"600 K": -552, "900 K": -419}, "c": {"600 K": 450, "900 K": 378}}, "undoped_conductivity_over_relaxation_time_1e18_per_ohm_m_s": {"600 K": 0.00019, "900 K": 0.011}, "undoped_conductivity_over_relaxation_time_by_axis_1e18_per_ohm_m_s": {"a": {"600 K": 0.00014, "900 K": 0.0087}, "c": {"600 K": 0.00027, "900 K": 0.015}}, "undoped_carriers_of_each_sign_per_cm3": {"600 K": 1000000000000000.0, "900 K": 6.7e+16}, "fermi_level_above_the_conduction_band_bottom_eV": {"300 K": [-0.08, -0.02, 0.08, 0.28], "600 K": [-0.22, -0.1, 0.04, 0.27], "900 K": [-0.39, -0.21, -0.02, 0.24]}, "conductivity_mass_in_electron_masses": {"300 K": [0.27, 0.27, 0.28, 0.45], "600 K": [0.3, 0.3, 0.32, 0.46], "900 K": [0.35, 0.36, 0.37, 0.48]}, "seebeck_mass_in_electron_masses": {"300 K": [0.89, 0.9, 0.91, 1.6], "600 K": [0.97, 0.98, 1.0, 1.5], "900 K": [1.1, 1.1, 1.2, 1.5]}, "highest_power_factor_over_relaxation_time_1e10_W_per_m_K2_s": {"300 K": 14, "600 K": 45, "900 K": 87}, "doping_at_that_power_factor_per_cm3": {"300 K": 9e+20, "600 K": 1e+21, "900 K": 1e+21}, "seebeck_coefficient_at_that_power_factor_microvolt_per_K": {"300 K": -49, "600 K": -87, "900 K": -121}, "with_a_coefficient_of_at_least_100_microvolt_per_K": {"highest_power_factor_over_relaxation_time_1e10_W_per_m_K2_s": {"300 K": 13, "600 K": 44}, "doping_at_that_power_factor_per_cm3": {"300 K": 7e+19, "600 K": 6e+20}, "seebeck_coefficient_at_that_power_factor_microvolt_per_K": {"300 K": -136, "600 K": -101}}, "gap_of_these_bands_eV": 1.08}, "structure": {"cell": {"a": 3.982, "c": 34.869}, "sites": [["Ga", "6c", 0, 0, 0.2455], ["Si", "6c", 0, 0, 0.177], ["Te", "6c", 0, 0, 0.3841]], "relaxed_in": "r²SCAN+rVV10", "starting_structure": "a calculated one, made by putting other elements into a structure from the Materials Project or the Crystallography Open Database and relaxing it with the learned potential PET-OMat"}, "ground_state": {"method": "r²SCAN+rVV10", "program": "dft", "energy_above_hull_meV_per_atom": 25, "magnetic_order": "none"}, "notes_on_the_results": {"notes": ["The bands are r²SCAN's, corrected by a fit to HSE06's own levels at 42 k-points. Near the edges the fit misses a point that is left out of it by about 3 meV, on average.", "The bands have a gap of 1.08 eV, against a gap of 0.74 eV in r²SCAN with spin–orbit coupling.", "Within 0.3 eV of their bottom, the conduction bands have minima at a point near k = (0, 0.43, 0.55) (6 valleys). Here k is in the reciprocal axes of the conventional cell. Valleys with a barrier of under 15 meV between them count as one. Where two bands cross, the interpolation can make the crossing look like a valley.", "The sums count the calculated bands' states within 1.2 eV of the band edges, with BoltzTraP2's limit on the Fermi function's argument (fd._FD_XMAX) set to 60. For the second set, our script finds the mean squared velocity at each energy in bins of 0.005 meV, on up to eight randomly shifted k-meshes.", "BoltzTraP2 interpolated the bands from 1,106 k-points that symmetry leaves distinct, and misses further points near the edges by about 1 meV. The crystal's lattice planes lie up to 11.6 Å apart, so each k-point near a band edge was put on a line of 16 across the zone, at right angles to those planes. As a check, the sums were repeated with lines of half as many, and with a Fourier series that is smoother from one line to the next, each time with other random shifts. That changes the given tables of Seebeck coefficients and conductivities by 1% or less, with a coefficient's size taken as at least 86 μV/K and at most 500.", "At 900 K and light doping, the undoped crystal's own electrons and holes shrink the second set's values. Those values then hang on the gap.", "The undoped values hang on the gap, and the coefficient above all on the assumption that electrons and holes have the same relaxation time. At 600 and 900 K the two sets disagree even in its sign, so the bands alone don't settle it. At 600 and 900 K they hold only for a perfect crystal, since a real one's defects can outnumber so few carriers. At 300 K so few carriers cross the gap that they aren't given.", "The highest power factor is sought among the dopings of 10¹⁷ to 10²¹ per cm³ that give the coefficient the carriers' own sign, and leave the Fermi level within 0.5 eV of the gap. At 900 K it is still rising at one of those limits. At 300 and 600 K its coefficient is under 100 μV/K in size, so the carriers' own conduction of heat would leave a poor thermoelectric."]}, "run_times": {"this_property": ["r²SCAN single point, 2 runs (6 atoms): 5 s (100 k-points) and 11 s (338 k-points) on 4 vCPUs (AMD EPYC).", "r²SCAN single point with band energies, 2 runs (6 atoms, 169 k-points): 7 s (bands at 14 k-points) and 13 s (bands at 89 k-points) on 4 vCPUs (AMD EPYC).", "r²SCAN+SOC single point with band energies, 4 runs (6 atoms, 128 k-points): from 6 s (bands at 18 k-points) to 22 s (bands at 99 k-points) on 16 vCPUs, summing to 53 s.", "r²SCAN+SOC single point with band energies, 3 runs (6 atoms, 128 k-points): from 14 s (bands at 8 k-points) to 15 s (bands at 9 k-points) on 4 vCPUs (Intel Xeon), summing to 43 s.", "Gaussian-process model of a hybrid's correction to the bands, 3 runs: 1 to 2 s each on 4 vCPUs (Intel Xeon), summing to 4 s.", "HSE06+SOC single point with band energies, 2 runs (6 atoms, 49 k-points, light settings): 1.8 min (bands at 19 k-points) and 2.5 min (bands at 15 k-points) on 16 vCPUs (Intel Xeon).", "r²SCAN+SOC single point with band energies, 5 runs (6 atoms, 128 k-points): from 41 s (bands at 173 k-points) to 67 s (bands at 174 k-points) on 16 vCPUs (Intel Xeon), summing to 4.5 min.", "BoltzTraP2, band interpolation and Boltzmann transport, 3 runs (6 atoms, 7 bands): from 46 s to 87 s (both of those: 1,106 irreducible k-points) on 4 vCPUs (Intel Xeon), summing to 3.0 min.", "BoltzTraP2, band interpolation and search for valleys (6 atoms, 7 bands, 246 irreducible k-points): 18 s on 4 vCPUs (Intel Xeon).", "Together these used 2.9 vCPU-hours."]}}